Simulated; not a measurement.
{"film": "amorphous Ga–Zn oxide (Ga:Zn = 1:2)", "defect": "one added H", "method": "Plane-wave PAW DFT in VASP 6.6.1, with the potentials In_d, Ga_d_GW, Zn, O and H, at 450 eV, in a periodic amorphous cell of about 72 metal atoms, made self-consistent at the one k-point (¼, ¼, ¼). Each run begins with a rough one in PBEsol, which in a charged cell gives a BRMIX warning, as it starts from neutral atoms. Every run is a single point at a structure that r²SCAN relaxed in our DFT code, in a cell that a learned potential had quenched. A defect's structure is a minimum from a search about one site. It needn't be the lowest there, nor its charge the stable one. The cell has one defect for about 100 O, and a uniform background cancels any charge. Its O are matched to the perfect film's by the least movement, which also names any vacant site, and a distance from the defect is from the nearest of that site and its H. The O K edge is the absorption of X-rays by one O's 1s electron, in the dipole approximation, as the mean of three polarisations. The cell is made self-consistent, without spin, with a whole 1s electron or half of one taken from that O and from the cell, in the meta-GGA r²SCAN or LAK. With that density held, the empty levels are found at four special k-points. A line's energy is its level, plus the cost in total energy of the whole hole in the same functional, plus one constant for each method, which puts crystalline ZnO's highest peak at 537.6 eV, the median of seven published spectra, which span 1.1 eV. Lines are Gaussians, 1 eV wide at half height, and there are no vibrations or excitations of a second electron. Everything is for 528 to 548 eV. The edge is where the cross-section first reaches 0.25 Mb, the mean energy is weighted by it, and a peak is a maximum that stands out by 3% of the highest. An initial-state shift is the depth of r²SCAN's 1s level with no hole, less the mean in the perfect cell. For that, the levels of the half of the atoms that lie furthest from the defect are aligned with the perfect cell's. The O is the hydroxyl's, or at a vacancy the one within 4 Å whose level the vacancy changes most, up or down. It's compared with the O at the same site of the perfect film. A film's spectrum would be the mean over all its O. The initial-state shifts aren't corrected for the charged defect's periodic images or background. In, Ga and Zn count as bonded to O within 2.65, 2.35 and 2.5 Å, and to H within 2.45, 2.2 and 2.25, and H to O within 1.3.", "film's_making": "The film is modelled by 7 cubic, periodic and stoichiometric cells of 156 atoms, with no surface and no hydrogen of their own. A learned potential cooled each from a melt, at 30 K/ps from 1,900 to 700 K, at no pressure. Most compositions were cooled more slowly, but those like this one then tend to crystallise. 1 more of this film's cells was dropped for beginning to crystallise. r²SCAN relaxed the cells to zero pressure, though a cube keeps a shear stress of about 1 GPa, and aged them: it put a vacancy (neutral, and +2) or a proton at each O, or a hydride beside each metal atom, relaxed, undid that and relaxed again, and kept any form that was over 0.04 eV lower with no O–O or metal–metal bond. A wider search can still find lower ones. A sputtered or ALD film isn't made so, and its structure may differ.", "known_errors": "At three sites in r²SCAN with a whole hole, a 3×3×3 mesh in place of the four k-points changed the cross-section by 1% on average, and moved the edge and peaks by at most 0.1 eV, though a faint peak can come or go. No larger cell was tried, and no second code has repeated a spectrum.", "lab_check": "Six measured peaks of crystalline β-Ga₂O₃, In₂O₃ and Mg(OH)₂ were compared with our nearest ones. On the scale that we had fixed beforehand, from the highest peaks of ZnO and MgO, r²SCAN's with a whole hole were 1.0 eV off on average, or 30% of the peaks' spacing, which misses our bar of 15%. That matched different peaks of MgO, so after seeing the spectra we set the scale here on ZnO alone. On it the miss is 0.5 eV (15%) with a whole hole in either functional, which is no fresh test. Half a hole does as well on the oxides, but gives no separate first peak in the hydroxide. The heights weren't checked, and we found no measured spectrum of a film like these or of a defect.", "series": "O K edges: added H atoms in amorphous Ga–Zn oxide (Ga:Zn = 1:2)", "cell": {"name": "cell 6, site 147", "atoms_with_no_defect": "Ga24 Zn48 O84", "side_Å": 12.54, "film's_density_g/cm³": 5.14}, "charge": "+1", "hydrogen_is": "a hydroxyl", "atoms_within_4_Å_of_the_defect_or_described_below,_by_their_numbers_in_this_cell,_xyz_in_Å": "H 156: 0.00 0.00 0.00; O 96: 0.19 0.68 0.76; O 92: -0.15 -1.06 -1.05; Ga 4: 1.61 1.61 -0.03; Zn 44: -0.54 -0.23 2.35; Ga 0: 0.00 -2.43 0.14; Ga 21: -1.58 -0.57 -2.01; Zn 32: -2.20 1.49 0.55; O 147: -2.14 1.02 -1.33; O 87: -0.59 -2.07 1.81; O 82: 2.69 0.71 -1.26; O 127: 1.80 -2.64 -0.17; O 94: 0.74 3.01 -0.90; O 110: -2.51 0.31 2.10; O 100: 2.70 2.20 1.34; Ga 19: 2.36 0.40 -3.06; Zn 65: 2.13 -2.55 -2.05; O 152: 0.95 1.50 -3.51", "about_this_form": ["The perfect film here is a lower form of the cell, to which the search for this defect led."], "O": "atom 96", "is": "a hydroxyl's O", "neighbours_(and_how_many_O_each_metal_has)": "Ga at 1.88 Å (4 O), Zn at 1.98 Å (4 O); H at 1.037 Å", "from_the_defect_Å": 1.04, "in_the_perfect_film": "Ga at 1.81 Å (4 O), Zn at 1.88 Å (4 O), Zn at 2.06 Å (5 O)", "moved_from_there_Å": 0.33, "initial-state_shift_in_r²SCAN_eV": 0.78, "of_which_the_change_from_the_perfect_film_eV": 1.28, "absorption_in_the_perfect_film": {"cross-section_in_Mb_at_every_0.5_eV_from_528_eV": {"r²SCAN, whole hole": "0.00 0.00 0.00 0.00 0.00 0.01 0.04 0.12 0.26 0.48 0.73 0.85 0.98 1.09 0.94 0.72 0.64 0.70 0.75 0.71 0.67 0.62 0.55 0.52 0.53 0.57 0.58 0.56 0.51 0.44 0.41 0.45 0.47 0.44 0.41 0.42 0.39 0.37 0.35 0.34 0.34", "r²SCAN, half a hole": "0.00 0.00 0.00 0.00 0.01 0.03 0.07 0.14 0.26 0.42 0.54 0.68 0.95 1.10 1.01 0.86 0.82 0.85 0.83 0.83 0.82 0.74 0.68 0.66 0.69 0.72 0.73 0.73 0.66 0.55 0.53 0.57 0.55 0.53 0.51 0.48 0.47 0.43 0.39 0.38 0.40", "LAK, whole hole": "0.00 0.00 0.00 0.00 0.00 0.02 0.07 0.16 0.32 0.56 0.78 0.86 1.00 1.01 0.82 0.65 0.61 0.69 0.73 0.67 0.63 0.59 0.52 0.49 0.52 0.55 0.57 0.56 0.51 0.43 0.41 0.44 0.45 0.42 0.40 0.40 0.38 0.36 0.34 0.34 0.34"}, "peaks_in_eV_(and_Mb)": {"r²SCAN, whole hole": "534.4 (1.09), 537.0 (0.75), 540.9 (0.58), 543.9 (0.47)", "r²SCAN, half a hole": "534.5 (1.10), 541.3 (0.74), 543.6 (0.57)", "LAK, whole hole": "534.3 (1.04), 536.9 (0.73), 541.0 (0.57), 543.8 (0.45)"}, "edge_eV": {"r²SCAN, whole hole": 531.98, "r²SCAN, half a hole": 531.96, "LAK, whole hole": 531.81}, "mean_energy_eV": {"r²SCAN, whole hole": 538.75, "r²SCAN, half a hole": 539.08, "LAK, whole hole": 538.66}}, "absorption_with_the_defect": {"cross-section_in_Mb_at_every_0.5_eV_from_528_eV": {"r²SCAN, whole hole": "0.00 0.00 0.00 0.00 0.00 0.00 0.00 0.00 0.00 0.02 0.08 0.20 0.42 0.70 0.84 0.94 1.01 0.91 0.80 0.78 0.79 0.89 1.07 1.28 1.30 1.16 1.04 0.81 0.56 0.43 0.38 0.36 0.34 0.34 0.38 0.40 0.37 0.35 0.38 0.40 0.38", "r²SCAN, half a hole": "0.00 0.00 0.00 0.00 0.00 0.00 0.00 0.00 0.01 0.04 0.10 0.20 0.35 0.47 0.61 0.85 0.96 0.88 0.81 0.82 0.84 0.81 0.82 0.93 0.99 1.05 1.22 1.39 1.35 1.06 0.77 0.60 0.50 0.49 0.50 0.47 0.45 0.46 0.48 0.49 0.46", "LAK, whole hole": "0.00 0.00 0.00 0.00 0.00 0.00 0.00 0.00 0.01 0.03 0.09 0.22 0.45 0.72 0.84 0.93 0.99 0.87 0.77 0.73 0.75 0.86 1.04 1.25 1.31 1.15 1.00 0.78 0.55 0.42 0.38 0.37 0.35 0.35 0.38 0.39 0.36 0.34 0.37 0.39 0.37"}, "peaks_in_eV_(and_Mb)": {"r²SCAN, whole hole": "535.9 (1.01), 539.8 (1.33), 545.4 (0.40)", "r²SCAN, half a hole": "536.0 (0.96), 541.7 (1.41)", "LAK, whole hole": "535.9 (0.99), 539.8 (1.32), 545.3 (0.39)"}, "edge_eV": {"r²SCAN, whole hole": 533.64, "r²SCAN, half a hole": 533.68, "LAK, whole hole": 533.59}, "mean_energy_eV": {"r²SCAN, whole hole": 539.65, "r²SCAN, half a hole": 540.37, "LAK, whole hole": 539.63}}, "change_from_the_perfect_film_eV": {"edge": {"r²SCAN, whole hole": 1.65, "r²SCAN, half a hole": 1.72, "LAK, whole hole": 1.77}, "mean energy": {"r²SCAN, whole hole": 0.9, "r²SCAN, half a hole": 1.29, "LAK, whole hole": 0.97}}, "run_times": ["r²SCAN ground state, with core levels and field gradients, in VASP, 2 runs (156 to 157 atoms): 392 to 408 s each on 16 vCPUs (AMD EPYC, Intel Xeon).", "r²SCAN single point with a core hole, and its absorption at that density, in VASP, 2 runs (156 to 157 atoms): 1,466 to 1,567 s each on 16 vCPUs (AMD EPYC, Intel Xeon).", "r²SCAN single point with half a core hole, and its absorption at that density, in VASP, 2 runs (156 to 157 atoms): 1,579 to 1,754 s each on 16 vCPUs (AMD EPYC).", "LAK single point with a core hole, and its absorption at that density, in VASP, 2 runs (156 to 157 atoms): 1,474 to 1,526 s each on 16 vCPUs (Intel Xeon).", "LAK ground state, with core levels and field gradients, in VASP, 2 runs (156 to 157 atoms): 700 to 882 s each on 16 vCPUs (Intel Xeon)."]}